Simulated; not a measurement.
{"formula": "LuWO4Cl", "space_group": "P-1", "property": "band gap under pressure", "method": {"name": "r²SCAN, from cells of slightly less and more volume with the shape and atoms relaxed, at 0 K", "program": "dft", "known_error": "In our tests of r²SCAN on nine mostly stiff crystals without moments, the gap's dE/d ln V was on average 1.0 eV from the measured one and its dE/dP 7 meV per GPa, though a soft crystal's error per GPa can be many times that."}, "notes": ["The slopes leave out spin–orbit coupling, which can change them.", "The remaining notes are on the crystal's structure and ground state.", "In a wide-gap oxide of Ti, V, Nb, Ta, Mo or W, the gap in r²SCAN is typically 0 to 15% below the measured edge of absorption, by our tests."], "caution": "Some of these results are doubtful; see the notes after them.", "values": {"gap_slope_with_pressure_meV_per_GPa": null, "gap_slope_with_log_volume_eV": null, "least_direct_gap_slope_with_log_volume_eV": -0.72, "hydrostatic_bulk_modulus_GPa": 68.3}, "structure": {"cell": {"a": 5.891, "b": 6.51, "c": 6.862, "alpha": 73.56, "beta": 76.96, "gamma": 70.64}, "sites": [["Lu", "2i", 0.2422, 0.2008, 0.3679], ["W", "2i", 0.3814, 0.3561, 0.7644], ["O", "2i", 0.0909, 0.5218, 0.701], ["O", "2i", 0.3594, 0.252, 0.0319], ["O", "2i", 0.4182, 0.4749, 0.3116], ["O", "2i", 0.4746, 0.1294, 0.6313], ["Cl", "2i", -0.0015, 0.0329, 0.7293]], "relaxed_in": "r²SCAN", "starting_structure": "a calculated one from the Materials Project"}, "ground_state": {"method": "r²SCAN", "program": "dft", "energy_above_hull_meV_per_atom": 0, "band_gap_eV": 3.87, "band_gap_with_spin_orbit_eV": 3.84, "magnetic_order": "none"}, "notes_on_the_results": {"notes": ["With 2% less and more volume (steps of 0.02 in ln V), and the shape and atoms relaxed, the pressure changes by +1.34 and −1.39 GPa, which is a bulk modulus of 68.3 GPa. Each 1% of volume changes a by 0.44%, b by −0.06% and c by 0.49%, and the angles too.", "The r²SCAN gap changes by +27 meV when squeezed and by −18 meV when stretched. Those make no single slope. The squeezed side alone gives a dE/d ln V of −1.36 eV and the stretched side −0.88, and neither counts as a result.", "The least direct gap changes by +14 meV when squeezed and by −15 meV when stretched, so its dE/d ln V is −0.72 eV and its dE/dP is 10.5 meV per GPa.", "A slope of under 1 eV in the volume is within the method's error, so even its sign is unsure."]}, "run_times": {"this_property": ["r²SCAN relaxation in a fixed cell, 11 runs (14 atoms, 192 k-points): from 24 s (3 steps) to 46 s (6 steps) on 16 vCPUs (AMD EPYC), summing to 6.3 min.", "r²SCAN single point with band energies, 3 runs (14 atoms, 48 k-points, bands at 70 k-points): 7 to 10 s each on 16 vCPUs (AMD EPYC), summing to 26 s.", "Together these used 1.8 vCPU-hours."]}}